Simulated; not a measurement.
{"formula": "Bi4Ti3O12", "space_group": "Pc", "property": "Raman spectrum", "method": {"name": "harmonic modes at Γ, from force constants, Born charges and Raman tensors by perturbation theory in r²SCAN, with Placzek's formula for a powder's areas at 532 nm and 300 K, off resonance", "program": "The DFT code, with our own scripts for the modes, their symmetries and their areas", "known_error": "In our tests on 40 insulators, half of 110 measured Raman lines were met within 1.4%, and nine in ten within 7%; the line of largest area was the one that is measured strongest in 8 of 10 crystals (whose spectra we took from memory), and no efficiency was set against a measured one."}, "notes": ["Strongest means of largest area. Widths aren't calculated, and a narrow line may stand taller.", "The vibrations are calculated without spin–orbit coupling, which can shift them with such heavy atoms.", "Stability away from Γ wasn't calculated.", "The remaining notes are on the crystal's structure and ground state.", "With spin–orbit coupling a gap in r²SCAN is usually too narrow, so it needn't be nearer the real one than the gap without."], "caution": "Some of these results are doubtful; see the notes after them.", "values": {"lines_allowed_by_symmetry": 111, "strongest_line_cm-1": 278, "strongest_line_percent_of_area": 5, "strongest_line_efficiency_1e-9_per_cm_per_sr": 260, "total_efficiency_1e-9_per_cm_per_sr": 4900, "lines": [{"frequency_cm-1": 34, "symmetry": "A″", "area_percent_of_strongest": null, "kinetic_energy_and_motion": "Bi 88%"}, {"frequency_cm-1": 34, "symmetry": "A′", "area_percent_of_strongest": null, "kinetic_energy_and_motion": "Bi 85%"}, {"frequency_cm-1": 43, "symmetry": "A′", "area_percent_of_strongest": null, "kinetic_energy_and_motion": "Bi 67%, O 25%"}, {"frequency_cm-1": 49, "symmetry": "A″", "area_percent_of_strongest": null, "kinetic_energy_and_motion": "Bi 92%"}, {"frequency_cm-1": 51, "symmetry": "A″", "area_percent_of_strongest": 18, "kinetic_energy_and_motion": "Bi 91%"}, {"frequency_cm-1": 58, "symmetry": "A′", "area_percent_of_strongest": 6, "kinetic_energy_and_motion": "Bi 76%"}, {"frequency_cm-1": 64, "symmetry": "A″", "area_percent_of_strongest": 22, "kinetic_energy_and_motion": "Bi 95%"}, {"frequency_cm-1": 67, "symmetry": "A′", "area_percent_of_strongest": 30, "kinetic_energy_and_motion": "Bi 95%"}, {"frequency_cm-1": 71, "symmetry": "A′", "area_percent_of_strongest": 9, "kinetic_energy_and_motion": "Bi 77%, O 17%"}, {"frequency_cm-1": 72, "symmetry": "A″", "area_percent_of_strongest": 19, "kinetic_energy_and_motion": "Bi 94%"}, {"frequency_cm-1": 74, "symmetry": "A′", "area_percent_of_strongest": 3, "kinetic_energy_and_motion": "Bi 91%"}, {"frequency_cm-1": 74, "symmetry": "A″", "area_percent_of_strongest": 18, "kinetic_energy_and_motion": "Bi 87%"}, {"frequency_cm-1": 78, "symmetry": "A′", "area_percent_of_strongest": 16, "kinetic_energy_and_motion": "Bi 74%, O 22%"}, {"frequency_cm-1": 78, "symmetry": "A″", "area_percent_of_strongest": 16, "kinetic_energy_and_motion": "Bi 99%"}, {"frequency_cm-1": 92, "symmetry": "A′", "area_percent_of_strongest": 10, "kinetic_energy_and_motion": "Bi 76%, O 16%"}, {"frequency_cm-1": 99, "symmetry": "A″", "area_percent_of_strongest": 7, "kinetic_energy_and_motion": "Bi 73%, O 18%"}, {"frequency_cm-1": 100, "symmetry": "A″", "area_percent_of_strongest": 14, "kinetic_energy_and_motion": "O 44%, Bi 43%"}, {"frequency_cm-1": 104, "symmetry": "A′", "area_percent_of_strongest": 28, "kinetic_energy_and_motion": "O 61%, Bi 37%"}, {"frequency_cm-1": 106, "symmetry": "A″", "area_percent_of_strongest": 2, "kinetic_energy_and_motion": "Bi 95%"}, {"frequency_cm-1": 110, "symmetry": "A″", "area_percent_of_strongest": 16, "kinetic_energy_and_motion": "Bi 85%"}, {"frequency_cm-1": 124, "symmetry": "A″", "area_percent_of_strongest": 28, "kinetic_energy_and_motion": "O 43%, Ti 32%, Bi 25%"}, {"frequency_cm-1": 130, "symmetry": "A′", "area_percent_of_strongest": 67, "kinetic_energy_and_motion": "O 49%, Bi 30%, Ti 21%"}, {"frequency_cm-1": 132, "symmetry": "A′", "area_percent_of_strongest": 20, "kinetic_energy_and_motion": "O 46%, Bi 31%, Ti 23%"}, {"frequency_cm-1": 137, "symmetry": "A″", "area_percent_of_strongest": 6, "kinetic_energy_and_motion": "O 49%, Ti 41%"}, {"frequency_cm-1": 143, "symmetry": "A′", "area_percent_of_strongest": 10, "kinetic_energy_and_motion": "Bi 56%, O 29%"}, {"frequency_cm-1": 144, "symmetry": "A′", "area_percent_of_strongest": 15, "kinetic_energy_and_motion": "Bi 69%, O 25%"}, {"frequency_cm-1": 148, "symmetry": "A′", "area_percent_of_strongest": 7, "kinetic_energy_and_motion": "O 57%, Ti 38%"}, {"frequency_cm-1": 150, "symmetry": "A″", "area_percent_of_strongest": 1, "kinetic_energy_and_motion": "Bi 73%, O 22%"}, {"frequency_cm-1": 162, "symmetry": "A′", "area_percent_of_strongest": 7, "kinetic_energy_and_motion": "O 59%, Bi 29%"}, {"frequency_cm-1": 167, "symmetry": "A′", "area_percent_of_strongest": 4, "kinetic_energy_and_motion": "O 62%, Bi 27%"}, {"frequency_cm-1": 177, "symmetry": "A′", "area_percent_of_strongest": 3, "kinetic_energy_and_motion": "O 55%, Bi 24%, Ti 22%"}, {"frequency_cm-1": 182, "symmetry": "A′", "area_percent_of_strongest": 7, "kinetic_energy_and_motion": "O 79%"}, {"frequency_cm-1": 184, "symmetry": "A″", "area_percent_of_strongest": 1, "kinetic_energy_and_motion": "O 70%, Bi 22%"}, {"frequency_cm-1": 187, "symmetry": "A′", "area_percent_of_strongest": 7, "kinetic_energy_and_motion": "O 70%, Bi 16%"}, {"frequency_cm-1": 194, "symmetry": "A″", "area_percent_of_strongest": 5, "kinetic_energy_and_motion": "O 87%"}, {"frequency_cm-1": 199, "symmetry": "A″", "area_percent_of_strongest": 1, "kinetic_energy_and_motion": "O 75%"}, {"frequency_cm-1": 201, "symmetry": "A′", "area_percent_of_strongest": 4, "kinetic_energy_and_motion": "O 64%, Ti 24%"}, {"frequency_cm-1": 211, "symmetry": "A′", "area_percent_of_strongest": 10, "kinetic_energy_and_motion": "O 68%, Bi 17%, Ti 16%"}, {"frequency_cm-1": 212, "symmetry": "A″", "area_percent_of_strongest": 6, "kinetic_energy_and_motion": "O 74%, Ti 22%"}, {"frequency_cm-1": 218, "symmetry": "A″", "area_percent_of_strongest": 68, "kinetic_energy_and_motion": "O 76%, Ti 23%"}, {"frequency_cm-1": 220, "symmetry": "A′", "area_percent_of_strongest": 9, "kinetic_energy_and_motion": "O 73%, Ti 21%"}, {"frequency_cm-1": 227, "symmetry": "A″", "area_percent_of_strongest": 7, "kinetic_energy_and_motion": "O 50%, Ti 49%"}, {"frequency_cm-1": 233, "symmetry": "A″", "area_percent_of_strongest": 59, "kinetic_energy_and_motion": "O 70%, Ti 27%"}, {"frequency_cm-1": 235, "symmetry": "A′", "area_percent_of_strongest": 19, "kinetic_energy_and_motion": "O 87%"}, {"frequency_cm-1": 239, "symmetry": "A′", "area_percent_of_strongest": 61, "kinetic_energy_and_motion": "O 82%, Ti 16%"}, {"frequency_cm-1": 242, "symmetry": "A″", "area_percent_of_strongest": 25, "kinetic_energy_and_motion": "O 54%, Ti 44%"}, {"frequency_cm-1": 253, "symmetry": "A″", "area_percent_of_strongest": 19, "kinetic_energy_and_motion": "O 61%, Ti 36%"}, {"frequency_cm-1": 255, "symmetry": "A′", "area_percent_of_strongest": 20, "kinetic_energy_and_motion": "O 69%, Ti 25%"}, {"frequency_cm-1": 255, "symmetry": "A″", "area_percent_of_strongest": 25, "kinetic_energy_and_motion": "Ti 54%, O 44%"}, {"frequency_cm-1": 268, "symmetry": "A″", "area_percent_of_strongest": 91, "kinetic_energy_and_motion": "O 62%, Ti 37%"}, {"frequency_cm-1": 269, "symmetry": "A′", "area_percent_of_strongest": 34, "kinetic_energy_and_motion": "O 87%"}, {"frequency_cm-1": 270, "symmetry": "A′", "area_percent_of_strongest": 40, "kinetic_energy_and_motion": "O 69%, Ti 30%"}, {"frequency_cm-1": 272, "symmetry": "A″", "area_percent_of_strongest": 40, "kinetic_energy_and_motion": "O 80%, Ti 18%"}, {"frequency_cm-1": 278, "symmetry": "A′", "area_percent_of_strongest": 100, "kinetic_energy_and_motion": "O 61%, Ti 37%; stretches Ti–O"}, {"frequency_cm-1": 289, "symmetry": "A″", "area_percent_of_strongest": 4, "kinetic_energy_and_motion": "O 85%"}, {"frequency_cm-1": 291, "symmetry": "A′", "area_percent_of_strongest": 8, "kinetic_energy_and_motion": "O 67%, Ti 31%"}, {"frequency_cm-1": 295, "symmetry": "A″", "area_percent_of_strongest": 3, "kinetic_energy_and_motion": "O 91%"}, {"frequency_cm-1": 303, "symmetry": "A′", "area_percent_of_strongest": 46, "kinetic_energy_and_motion": "O 64%, Ti 34%"}, {"frequency_cm-1": 311, "symmetry": "A″", "area_percent_of_strongest": 6, "kinetic_energy_and_motion": "O 68%, Ti 30%"}, {"frequency_cm-1": 313, "symmetry": "A′", "area_percent_of_strongest": 46, "kinetic_energy_and_motion": "O 65%, Ti 33%"}, {"frequency_cm-1": 321, "symmetry": "A″", "area_percent_of_strongest": 4, "kinetic_energy_and_motion": "O 86%"}, {"frequency_cm-1": 327, "symmetry": "A″", "area_percent_of_strongest": 4, "kinetic_energy_and_motion": "O 94%"}, {"frequency_cm-1": 329, "symmetry": "A″", "area_percent_of_strongest": 12, "kinetic_energy_and_motion": "O 78%, Ti 21%"}, {"frequency_cm-1": 330, "symmetry": "A′", "area_percent_of_strongest": 26, "kinetic_energy_and_motion": "O 60%, Ti 40%; stretches Ti–O"}, {"frequency_cm-1": 336, "symmetry": "A′", "area_percent_of_strongest": 17, "kinetic_energy_and_motion": "O 91%"}, {"frequency_cm-1": 353, "symmetry": "A′", "area_percent_of_strongest": 26, "kinetic_energy_and_motion": "O 70%, Ti 29%"}, {"frequency_cm-1": 355, "symmetry": "A″", "area_percent_of_strongest": 49, "kinetic_energy_and_motion": "O 94%"}, {"frequency_cm-1": 357, "symmetry": "A″", "area_percent_of_strongest": 5, "kinetic_energy_and_motion": "O 52%, Ti 47%"}, {"frequency_cm-1": 369, "symmetry": "A′", "area_percent_of_strongest": 29, "kinetic_energy_and_motion": "O 85%"}, {"frequency_cm-1": 370, "symmetry": "A″", "area_percent_of_strongest": 6, "kinetic_energy_and_motion": "O 95%"}, {"frequency_cm-1": 371, "symmetry": "A′", "area_percent_of_strongest": 16, "kinetic_energy_and_motion": "O 63%, Ti 36%"}, {"frequency_cm-1": 374, "symmetry": "A′", "area_percent_of_strongest": 4, "kinetic_energy_and_motion": "O 87%"}, {"frequency_cm-1": 381, "symmetry": "A′", "area_percent_of_strongest": 5, "kinetic_energy_and_motion": "O 87%"}, {"frequency_cm-1": 385, "symmetry": "A″", "area_percent_of_strongest": 4, "kinetic_energy_and_motion": "O 84%"}, {"frequency_cm-1": 390, "symmetry": "A′", "area_percent_of_strongest": 3, "kinetic_energy_and_motion": "O 79%, Ti 20%"}, {"frequency_cm-1": 391, "symmetry": "A′", "area_percent_of_strongest": 5, "kinetic_energy_and_motion": "O 94%"}, {"frequency_cm-1": 399, "symmetry": "A′", "area_percent_of_strongest": 9, "kinetic_energy_and_motion": "O 95%"}, {"frequency_cm-1": 400, "symmetry": "A″", "area_percent_of_strongest": 1, "kinetic_energy_and_motion": "Ti 63%, O 35%"}, {"frequency_cm-1": 404, "symmetry": "A″", "area_percent_of_strongest": 1, "kinetic_energy_and_motion": "O 95%"}, {"frequency_cm-1": 409, "symmetry": "A″", "area_percent_of_strongest": 2, "kinetic_energy_and_motion": "Ti 66%, O 33%"}, {"frequency_cm-1": 416, "symmetry": "A″", "area_percent_of_strongest": 1, "kinetic_energy_and_motion": "O 95%"}, {"frequency_cm-1": 438, "symmetry": "A″", "area_percent_of_strongest": 10, "kinetic_energy_and_motion": "O 86%; stretches Ti–O"}, {"frequency_cm-1": 441, "symmetry": "A′", "area_percent_of_strongest": 7, "kinetic_energy_and_motion": "O 91%"}, {"frequency_cm-1": 444, "symmetry": "A″", "area_percent_of_strongest": 4, "kinetic_energy_and_motion": "O 92%"}, {"frequency_cm-1": 458, "symmetry": "A′", "area_percent_of_strongest": 7, "kinetic_energy_and_motion": "O 87%; stretches Ti–O"}, {"frequency_cm-1": 459, "symmetry": "A′", "area_percent_of_strongest": 6, "kinetic_energy_and_motion": "O 90%"}, {"frequency_cm-1": 465, "symmetry": "A″", "area_percent_of_strongest": "<1", "kinetic_energy_and_motion": "O 100%"}, {"frequency_cm-1": 479, "symmetry": "A″", "area_percent_of_strongest": 7, "kinetic_energy_and_motion": "O 97%"}, {"frequency_cm-1": 484, "symmetry": "A″", "area_percent_of_strongest": 2, "kinetic_energy_and_motion": "O 86%; stretches Ti–O"}, {"frequency_cm-1": 486, "symmetry": "A′", "area_percent_of_strongest": 3, "kinetic_energy_and_motion": "O 88%; stretches Ti–O"}, {"frequency_cm-1": 492, "symmetry": "A″", "area_percent_of_strongest": 14, "kinetic_energy_and_motion": "O 89%; stretches Ti–O"}, {"frequency_cm-1": 508, "symmetry": "A′", "area_percent_of_strongest": 9, "kinetic_energy_and_motion": "O 79%, Ti 21%; stretches Ti–O"}, {"frequency_cm-1": 511, "symmetry": "A″", "area_percent_of_strongest": 14, "kinetic_energy_and_motion": "O 97%; stretches Ti–O"}, {"frequency_cm-1": 516, "symmetry": "A″", "area_percent_of_strongest": 52, "kinetic_energy_and_motion": "O 96%; stretches Ti–O"}, {"frequency_cm-1": 519, "symmetry": "A′", "area_percent_of_strongest": 10, "kinetic_energy_and_motion": "O 74%, Ti 25%; stretches Ti–O"}, {"frequency_cm-1": 530, "symmetry": "A″", "area_percent_of_strongest": 1, "kinetic_energy_and_motion": "O 96%"}, {"frequency_cm-1": 543, "symmetry": "A′", "area_percent_of_strongest": 17, "kinetic_energy_and_motion": "O 95%; stretches Ti–O"}, {"frequency_cm-1": 547, "symmetry": "A″", "area_percent_of_strongest": 7, "kinetic_energy_and_motion": "O 97%; stretches Ti–O"}, {"frequency_cm-1": 554, "symmetry": "A″", "area_percent_of_strongest": 1, "kinetic_energy_and_motion": "O 96%"}, {"frequency_cm-1": 558, "symmetry": "A′", "area_percent_of_strongest": 46, "kinetic_energy_and_motion": "O 94%; stretches Ti–O"}, {"frequency_cm-1": 559, "symmetry": "A′", "area_percent_of_strongest": 34, "kinetic_energy_and_motion": "O 94%; stretches Ti–O"}, {"frequency_cm-1": 586, "symmetry": "A′", "area_percent_of_strongest": 3, "kinetic_energy_and_motion": "O 87%"}, {"frequency_cm-1": 609, "symmetry": "A′", "area_percent_of_strongest": 45, "kinetic_energy_and_motion": "O 97%; stretches Ti–O"}, {"frequency_cm-1": 649, "symmetry": "A′", "area_percent_of_strongest": 10, "kinetic_energy_and_motion": "O 71%, Ti 28%; stretches Ti–O"}, {"frequency_cm-1": 656, "symmetry": "A″", "area_percent_of_strongest": 11, "kinetic_energy_and_motion": "O 77%, Ti 22%; stretches Ti–O"}, {"frequency_cm-1": 682, "symmetry": "A″", "area_percent_of_strongest": 12, "kinetic_energy_and_motion": "O 78%, Ti 22%; stretches Ti–O"}, {"frequency_cm-1": 774, "symmetry": "A″", "area_percent_of_strongest": 1, "kinetic_energy_and_motion": "O 96%; stretches Ti–O"}, {"frequency_cm-1": 791, "symmetry": "A″", "area_percent_of_strongest": 2, "kinetic_energy_and_motion": "O 93%; stretches Ti–O"}, {"frequency_cm-1": 792, "symmetry": "A′", "area_percent_of_strongest": 5, "kinetic_energy_and_motion": "O 77%, Ti 23%; stretches Ti–O"}, {"frequency_cm-1": 817, "symmetry": "A″", "area_percent_of_strongest": "<1", "kinetic_energy_and_motion": "O 96%; stretches Ti–O"}, {"frequency_cm-1": 852, "symmetry": "A′", "area_percent_of_strongest": 92, "kinetic_energy_and_motion": "O 75%, Ti 25%; stretches Ti–O"}], "optical_modes_by_where_symmetry_allows_them": {"Raman and infrared": "55A′ + 56A″"}, "mean_electronic_permittivity": 6.24}, "structure": {"cell": {"a": 16.789, "b": 5.41, "c": 5.464, "beta": 99.33}, "sites": [["Bi", "2a", 0, 0.227, 0], ["Bi", "2a", 0.154, 0.2712, 0.5815], ["Bi", "2a", 0.4459, 0.2464, 0.7437], ["Bi", "2a", 0.7114, 0.25, 0.8803], ["Ti", "2a", 0.3225, 0.2508, 0.2317], ["Ti", "2a", 0.5814, 0.2524, 0.3573], ["Ti", "2a", 0.8346, 0.252, 0.49], ["O", "2a", 0.0782, 0.4896, 0.8176], ["O", "2a", 0.0784, 0.01, 0.3177], ["O", "2a", 0.2183, 0.3041, 0.1861], ["O", "2a", 0.3347, 0.0352, 0.5378], ["O", "2a", 0.3584, 0.4838, 1.0006], ["O", "2a", 0.4656, 0.1856, 0.348], ["O", "2a", 0.5661, 0.4633, 0.6677], ["O", "2a", 0.6004, 0.0267, 0.1244], ["O", "2a", 0.6983, 0.3229, 0.4671], ["O", "2a", 0.8001, 0.0282, 0.2177], ["O", "2a", 0.8276, 0.4515, 0.8026], ["O", "2a", 0.9397, 0.191, 0.5527]], "relaxed_in": "r²SCAN", "starting_structure": "a calculated one from the Materials Project"}, "ground_state": {"method": "r²SCAN", "program": "dft", "energy_above_hull_meV_per_atom": 0, "magnetic_order": "none"}, "notes_on_the_results": {"notes": ["Its lines under 50 cm⁻¹ aren't counted among the strongest, in the shares or in the efficiencies. They lie close to the laser's own line, and their areas go nearly as the inverse square of an unsure frequency. As calculated, and in percent of the strongest line above 50 cm⁻¹, those areas are 39 at 34, 38 at 34, 14 at 43 and 4 at 49 cm⁻¹.", "The line at 852 cm⁻¹ is 92% as strong as the strongest, so a small error could make them change places.", "With a least direct gap of only 2.88 eV in r²SCAN, the Raman strengths are rough, and in our test a gap of 1.2 eV gave ZnO the wrong strongest line. They grow fast as a gap narrows, so any error in the gap shows in them, and a laser of 2.33 eV that is near the real gap, or above it, gives other strengths, by resonance.", "Polar modes are given at their transverse frequencies, with only the Raman area that is scattered within about 15 cm⁻¹ of those. Their longitudinal and oblique waves scatter at other frequencies, up to 863 cm⁻¹, and are left out of the lines, the total and the shares.", "The remaining notes are on the crystal's structure and ground state.", "The ground state's band edges weren't searched for again with spin–orbit coupling, so its gap with that may be too wide.", "Without spin–orbit coupling, a wide gap in r²SCAN of an oxide of Bi is typically within about 10% of the measured edge of absorption."]}, "run_times": {"this_property": ["r²SCAN DFPT Γ-point phonons, permittivity and Born charges with their ground state (38 atoms, 40 k-points, further k-points of its own for the field's response): 6.8 min on 16 vCPUs (AMD EPYC).", "r²SCAN DFPT Γ-point phonons with their ground state (38 atoms, 120 k-points): 25 min on 16 vCPUs (AMD EPYC).", "r²SCAN DFPT Raman tensors and χ⁽²⁾ with their ground state (38 atoms, 50 k-points, 50-point k-mesh for the density and further k-points of its own for the field's response): 11 min on 16 vCPUs (AMD EPYC).", "Together these used 11 vCPU-hours."]}}